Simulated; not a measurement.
{"property": "capture of carriers at a defect's level", "host": "β-Si₃N₄", "formula": "Si3N4", "space_group": "P6_3/m", "defect": "O on a site of N", "symbol": "O_N", "level": "(+1/0)", "lies_on": "site 1 of N's 2 kinds (3 Si at a mean 1.73 Å in the crystal)", "series": ["Capture at the levels of O_N in β-Si₃N₄", "Capture at the (+1/0) level of O_N in β-Si₃N₄, alone and with a neighbouring defect", "Capture at the (+1/0) level of defects on a site of N in β-Si₃N₄", "Capture at the (+1/0) level of O on an anion's site, in several hosts"], "method": "Every value is calculated by DFT, and not measured, in our plane-wave PAW DFT code. Each is under its method's name: the screened hybrid HSE06; DD-r²SCAN, which is r²SCAN with a share of 1/ε∞ = 0.248 of unscreened exact exchange; the middle-range hybrid HISS; or plain r²SCAN, whose gap is too narrow. The cell has 168 sites, on r²SCAN's lattice, with one mean-value k-point and smooth cutoffs centred on 510 eV (HSE06 and HISS) and 540 eV (DD-r²SCAN and r²SCAN). Each charge's start came from a search of many sites, shapes and spins in r²SCAN and HSE06, on an earlier build. HSE06 relaxed those starts. To find two states that a downhill path joins, one charge's structure is then given the other charge and relaxed. Each method relaxed both states at those spins, and followed each along the line through the minima, with closed shells kept unpolarised. Lower electronic states were searched for at both minima's structures, and not at the other points. The points take a looser SCF tolerance than the default, which moved a test's energy by under 0.2 meV. Where the carrier leaves its orbital on the defect, the difference of the two curves is extended as a straight line. Levels have Kumagai and Oba's correction (Phys. Rev. B 89, 195205), and count from that method's own band edges. The ions beyond the cell are added, as a second vibration that a point charge displaces, to the relaxation energies, Huang–Rhys factors, light, barriers and cross-sections. Cross-sections follow Alkauskas, Yan and Van de Walle (Phys. Rev. B 90, 075202), on each method's anharmonic curves. All take HSE06's electron–phonon coupling with the bands within 26 meV of the edge, uncorrected for the cell's charge, and a point charge's Sommerfeld factor at HSE06's harmonic mean mass. That analysis is by our own code. There is no spin–orbit coupling, dispersion term, vibrational entropy or narrowing of the gap by vibrations.", "lab_check": {"result": "This kind missed most of the marks that were set before it was compared with measurements. Only its levels passed. The figures are HSE06's, mostly for Si, Ge and GaN, and no gate oxide or silicon nitride was checked.", "levels": "Passed in HSE06 and DD-r²SCAN, and missed in the other two. 55 of 57 were found, and missed by 0.13 eV on average (10% of the gap), and by up to 0.67. DD-r²SCAN's missed by 0.13, HISS's by 0.18 and r²SCAN's by 0.28. Differences within a host missed by 0.14 eV, which is 90% of their mean size, though those over 0.2 eV had the right sign in 93% of pairs. The only three in oxides (Ga₂O₃ and ZnO) were all about 0.4 eV too shallow (34 to 71% of their depth). HSE06's gaps of GaN and AlN are 8% too narrow, and the other hybrids' 5 to 16% too wide. Oxides' gaps may be further off.", "relaxation_energies": "Missed. 20 were too large by 0.17 eV on average (53% of the measured mean), as an offset and not a factor, and the other hybrids' were larger still. In GaN about 0.07 eV of that comes from how the measured ones are defined. Changes within a host were good to 28%, and those over 0.1 eV had the right sign in 96% of pairs. Ten phonon energies were 37% too low, largely as they leave out the ions beyond the cell.", "light": "Missed. All 16 energies were too low, by 0.45 eV on average (17%; DD-r²SCAN's missed by 12% and HISS's by 11%) and by up to 1.3 in ZnO, though changes over 0.2 eV within a host all had the right sign. Ten widths in GaN were within 11% on average, but their order was unreliable.", "cross_sections": "Missed badly. 30 of 44 got a value. The 16 that release under three times their relaxation energy were off by a median factor of 10, and by up to 10⁵. The other 14 were off by a median factor of about 6,000, and by up to 10¹⁰ or more, nearly all too low, as were all 7 at attractive centres.", "barriers": "Missed. The cross-sections' own had a value for only 11, which missed by 0.02 eV on average, or as much as their size. Of the 16 classical barriers on the curves, 8 were under 0.1 eV, and the rest were 0.12 to 2.3 eV. So a high barrier or a small cross-section here doesn't show that the real capture is slow."}, "known_error": "A random sample, of 69 levels of 25 defects, was repeated in HSE06 in a cell about twice as large, at one k-point. In gaps over 2 eV the levels moved by 0.3% of the gap on average, the relaxation energies by 1.5% of their mean and the barriers by 5% of theirs. In narrower gaps those were 1.3%, 7% and 27%, the last mostly in a few cases. Cross-sections typically moved under twofold, but at worst by over 10⁵ (in Ge). By the later, fuller set of those repeats, about one in nine distances between the minima, and one in seven Huang–Rhys factors, moved by 10% or more. Searching 26 crossings in all coordinates changed their barriers by about 20% of their mean, and lowered 5 by over 0.1 eV. In a small cell, VASP's HSE06 repeated 172 sums of the two relaxation energies to 0.3% of their mean in the wider gaps, and to 0.5% in the narrower. In one more it ended in another electronic state, and was 55% higher. A barrier that rests on an extended curve is rough. Searching 61 defects again, with three times the random moves, found a lower state at 7 of their 183 stable charges (4%).", "definitions": "Q is the mass-weighted distance along the straight line from the higher charge's minimum (x = 0) to the lower's (x = 1). A charge's relaxation energy is its energy at the other's structure above its own minimum. Its phonon energy is from the cell's curvature along Q about that minimum, and its Huang–Rhys factor counts the phonons in its relaxation. A barrier on the curves is the least classical energy at which the two states meet, with the carrier at its band's edge. Tunnelling or a crossing off the line can make a real activation energy far lower, and a repulsive centre's field adds to it. Marcus's is (released − λ)²/4λ, for the mean relaxation energy λ, where the two are within twofold. A capture is inverted if it releases more than the final charge's relaxation energy. Light's energies are vertical ones, between the level and that band's edge. They're given where they lie in the gap and both charges keep the carrier on the defect, and don't show that it glows. A width is at half height, for a Gaussian. It takes one vibration along the line for all those in the cell, and so is narrower than they would give wherever soft and stiff ones both take part. A cross-section is for direct capture by many phonons alone, into one final structure, and is the coefficient over √(3kT/m), with the density-of-states mass. It leaves out capture through excited or hydrogen-like states, other vibrations, Auger capture and light, so a real one can be far larger. The carrier is taken to be in its band, though many oxides trap holes by themselves. A host's atom between the sites, with an empty site beside it, has sometimes just swung aside by about 1 Å, with its bonds whole. A small v is a vacancy.", "notes_with_values_in_HSE06_unless_they_name_another_method": ["Some of these results are doubtful; see the notes after them."], "band_gap_eV": {"HSE06": 5.77, "DD-r²SCAN": 6.95, "HISS": 6.62, "r²SCAN": 4.99}, "level_above_valence_band_eV": {"HSE06": 4.15, "DD-r²SCAN": 4.62, "HISS": 4.7, "r²SCAN": 3.44}, "distance_between_the_minima_u½Å": {"HSE06": 6.13, "DD-r²SCAN": 6.06, "HISS": 6.03, "r²SCAN": 6.09}, "longest_move_of_an_atom_Å": {"HSE06": 1.1, "DD-r²SCAN": 1.08, "HISS": 1.07, "r²SCAN": 1.09}, "part_of_each_relaxation_energy_from_ions_beyond_the_cell_eV": 0.21, "states": [{"charge": 1, "net_spin_μB": 0, "structure_in_HSE06": "One O lies on a 3-fold site of N, with 3 Si at 1.80 Å.", "relaxation_energy_eV": {"HSE06": 2.75, "DD-r²SCAN": 2.78, "HISS": 2.86, "r²SCAN": 2.65}, "phonon_energy_meV": {"HSE06": 59, "DD-r²SCAN": 60, "HISS": 60, "r²SCAN": 59}, "Huang_Rhys_factor": {"HSE06": 44.0, "DD-r²SCAN": 45.0, "HISS": 46.0, "r²SCAN": 43.0}}, {"charge": 0, "net_spin_μB": 1, "structure_in_HSE06": "One Si lies between the sites, with 3 N at 1.73 to 1.75 Å. One O lies on a 3-fold site of N, with 2 Si at 1.64 Å. A 4-fold site of Si is empty, 1.17 Å from the Si and 1.94 Å from the O. Those two atoms are 3.11 Å apart.", "relaxation_is_a_rough_one_from_an_extended_curve_in": "HSE06, DD-r²SCAN, HISS and r²SCAN", "relaxation_energy_eV": {"HSE06": 2.64, "DD-r²SCAN": 2.71, "HISS": 2.71, "r²SCAN": 2.61}, "phonon_energy_meV": {"HSE06": 40, "DD-r²SCAN": 40, "HISS": 40, "r²SCAN": 40}, "Huang_Rhys_factor": {"HSE06": 63.0, "DD-r²SCAN": 64.0, "HISS": 63.0, "r²SCAN": 62.0}}], "electron_capture": {"reaction": "O_N(+1) + e⁻ → O_N(0)", "centre": "attractive", "energy_released_eV": {"HSE06": 1.62, "DD-r²SCAN": 2.33, "HISS": 1.93, "r²SCAN": 1.55}, "barrier_rests_on_an_extended_curve_in": "HSE06, DD-r²SCAN, HISS and r²SCAN", "barrier_on_the_curves_eV": {"DD-r²SCAN": 0.07}, "Marcus's_barrier_eV": {"HSE06": 0.11, "DD-r²SCAN": 0.02, "HISS": 0.07, "r²SCAN": 0.11}, "absorbed_light_that_frees_the_carrier_eV": {"HSE06": 4.37, "DD-r²SCAN": 5.11, "HISS": 4.79, "r²SCAN": 4.21}, "doubts_on_the_cross_section": "An attractive centre often captures much faster through its hydrogen-like states. A value over 6.0e-14 cm² passes what s-wave scattering allows at 300 K, so it only shows that the capture is very fast.", "direct_multiphonon_cross_section_at_300_K_cm²": {"HSE06": 1.7e-18, "DD-r²SCAN": 1.4e-13, "HISS": 9.5e-17, "r²SCAN": 7.2e-19}, "its_range_among_the_hybrids_in_decades": 4.9, "in_HSE06": {"coupling_eV_per_u½Å": 0.026, "coupling_taken_at": "O_N(0)", "Sommerfeld_factor_at_300_K": 14.0, "coefficient_at_300_K_cm³_per_s": 2.4e-11, "cross_section_cm²": {"150 K": 2e-22, "450 K": 5.3e-17}, "its_activation_energy_near_300_K_eV": 0.26}}, "hole_capture": {"reaction": "O_N(0) + h⁺ → O_N(+1)", "centre": "neutral", "energy_released_eV": {"HSE06": 4.15, "DD-r²SCAN": 4.62, "HISS": 4.7, "r²SCAN": 3.44}, "Marcus's_barrier_eV": {"HSE06": 0.2, "DD-r²SCAN": 0.32, "HISS": 0.33, "r²SCAN": 0.06}, "emitted_light_eV": {"HSE06": 1.4, "DD-r²SCAN": 1.84, "HISS": 1.84, "r²SCAN": 0.78}, "its_width_at_0_K_eV": {"HSE06": 0.55, "DD-r²SCAN": 0.57, "HISS": 0.58, "r²SCAN": 0.54}, "doubts_on_the_cross_section": "In r²SCAN the curves cross close to the minimum at which the coupling was taken, where a coupling that is linear in the move vanishes, so the cross-section may be off tenfold or more, mostly by being too small.", "direct_multiphonon_cross_section_at_300_K_cm²": {"HSE06": 2.2e-21, "DD-r²SCAN": 8.3e-24, "HISS": 1.6e-23, "r²SCAN": 8.5e-19}, "its_range_among_the_hybrids_in_decades": 2.4, "in_HSE06": {"coupling_eV_per_u½Å": 0.0094, "coupling_taken_at": "O_N(0)", "Sommerfeld_factor_at_300_K": 1.0, "coefficient_at_300_K_cm³_per_s": 2.6e-14, "cross_section_cm²": {"150 K": 9.8e-22, "450 K": 6.4e-21}, "its_activation_energy_near_300_K_eV": 0.05}}, "agreement_between_methods": {"the_level_lies": {"in the gap's upper half": "HSE06, DD-r²SCAN, HISS and r²SCAN"}, "the_lower_barrier_on_the_curves_is": {"the electron's": "HSE06, DD-r²SCAN and HISS", "the hole's": "r²SCAN"}, "the_electron's_capture_is": {"not inverted": "HSE06, DD-r²SCAN, HISS and r²SCAN"}, "the_hole's_capture_is": {"inverted": "HSE06, DD-r²SCAN, HISS and r²SCAN"}, "range_of_λ_among_the_hybrids_as_percent_of_its_mean": 3}, "atoms_in_HSE06": {"orbital_that_takes_the_carrier": "By Löwdin's projections at x = 0.5 and one k-point, which can make like atoms differ, it has 59% on Si2 (mostly p), 7% on N1 (mostly p), 6% on N3 (mostly p) and 6% on N4 (mostly p), and 3% on the half of the atoms that is furthest from the defect.", "bonds_and_near_distances_that_change_most_Å_from_+1_to_0": ["Si2–O1 1.798 → 3.106", "Si1–O1 1.798 → 1.639", "Si3–O1 1.798 → 1.640", "Si2–N4 1.707 → 1.750", "Si2–N3 1.707 → 1.749", "Si1–N2 1.706 → 1.733"], "columns": "atom | place at x = 0, in Å from the defect's middle | move to x = 1, in Å | moments at x = 0 and 1, in μB | Bader charges likewise", "nearest_atoms": ["O1 | 0.00 0.00 0.00 | -0.17 0.13 0.00 | 0.00 0.00 | -1.72 -1.69", "Si1 | 0.22 1.78 0.00 | -0.04 -0.05 0.00 | 0.00 0.00 | 3.20 3.23", "Si2 | 1.44 -1.08 0.00 | 0.95 -0.54 0.00 | 0.00 0.52 | 3.20 2.39", "Si3 | -1.65 -0.70 0.00 | 0.04 0.05 0.00 | 0.00 0.00 | 3.20 3.22", "N1 | 2.76 0.00 0.00 | 0.05 0.06 0.00 | 0.00 0.09 | -2.39 -2.39", "N2 | -1.38 2.39 0.00 | -0.01 0.10 0.00 | 0.00 0.00 | -2.39 -2.40", "N3 | 1.39 -1.98 1.45 | 0.14 -0.07 0.01 | 0.00 0.06 | -2.39 -2.39", "N4 | 1.39 -1.98 -1.45 | 0.14 -0.07 -0.01 | 0.00 0.06 | -2.39 -2.39", "N5 | 2.43 -4.15 0.00 | -0.05 -0.07 0.00 | 0.00 0.05 | -2.39 -2.38"]}, "curves_in_HSE06": {"columns": "x | Q in u½Å | the cell's energy in eV above its own minimum, of O_N(+1) | of O_N(0). Brackets mark a point that the curve leaves out, as one charge's electrons are changing their state there or before it, and a dash one that wasn't obtained.", "points": ["-0.31 | -1.87 | 2.675 | (4.070)", "-0.25 | -1.51 | 1.461 | (2.920)", "-0.18 | -1.09 | 0.638 | (2.154)", "-0.12 | -0.76 | 0.271 | (1.821)", "0.00 | 0.00 | 0.000 | (1.593)", "0.10 | 0.61 | 0.102 | (1.689)", "0.20 | 1.23 | 0.325 | (1.827)", "0.30 | 1.84 | 0.588 | 1.770", "0.40 | 2.45 | 0.848 | 1.555", "0.50 | 3.07 | 1.089 | 1.249", "0.60 | 3.68 | 1.317 | 0.899", "0.70 | 4.29 | 1.550 | 0.556", "0.80 | 4.91 | 1.816 | 0.266", "0.90 | 5.52 | 2.139 | 0.070", "1.00 | 6.13 | 2.543 | 0.000", "1.28 | 7.85 | 4.187 | 0.602", "1.43 | 8.76 | 5.339 | 1.387", "1.59 | 9.75 | 6.785 | 2.570"]}, "host_crystal": {"primitive_cell_Å": ["0.0000 0.0000 -2.9061", "3.8027 -6.5865 0.0000", "-7.6055 0.0000 0.0000"], "supercell_matrix": [[0, 2, 1], [0, 1, -1], [-4, -1, 0]], "nearest_image_Å": 13.2, "means_over_directions_in_r²SCAN": {"optical_permittivity": 4.02, "static_permittivity": 7.75, "mean_longitudinal_optical_phonon_meV": 130}, "masses_of_one_band_and_valley_in_HSE06": {"electron": {"density_of_states": 0.71, "harmonic_mean": 0.47}, "hole": {"density_of_states": 1.0, "harmonic_mean": 0.96}}}, "notes_on_the_results": {"notes_with_values_in_HSE06_unless_they_name_another_method": ["O_N(0) is never the lowest charge (a negative U), by at least 0.20 eV: +1 and -1 are equal at 3.94 eV from the valence band's edge.", "In HSE06, DD-r²SCAN, HISS and r²SCAN an atom moves by over 0.6 Å, so one straight vibration describes the change only roughly."]}, "run_times": ["HSE06 relaxation and search for lower electronic states in our DFT code, 3 runs (168 atoms): 18 to 22 s each on one H200.", "HSE06 in our DFT code: both charges' relaxations, the points of both curves, and the searches for lower electronic states (168 atoms): 176 s on one H100.", "HSE06 relaxation of the perfect supercell, and band edges in the primitive cell, in our DFT code (168 atoms): 12 s on one H200.", "HSE06 electron–phonon couplings with the band edges in our DFT code (168 atoms): 63 s on one H200.", "DD-r²SCAN in our DFT code: both charges' relaxations, the points of both curves, and the searches for lower electronic states (168 atoms): 212 s on one H200.", "DD-r²SCAN relaxation of the perfect supercell, and band edges in the primitive cell, in our DFT code (168 atoms): 16 s on one H200.", "HISS in our DFT code: both charges' relaxations, the points of both curves, and the searches for lower electronic states (168 atoms): 221 s on one H200.", "HISS relaxation of the perfect supercell, and band edges in the primitive cell, in our DFT code (168 atoms): 27 s on one H200.", "r²SCAN in our DFT code: both charges' relaxations, the points of both curves, and the searches for lower electronic states (168 atoms): 392 s on 32 vCPUs (AMD EPYC).", "r²SCAN relaxation of the perfect supercell, and band edges in the primitive cell, in our DFT code (168 atoms): 9 s on 32 vCPUs (AMD EPYC)."]}